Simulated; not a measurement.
{"formula": "Ta14Pt", "space_group": "P4_2/mnm", "property": "orbital make-up of the electronic states", "method": {"name": "r²SCAN, with Löwdin's projections of the states", "program": "our DFT code", "known_error": "In our tests on 61 crystals, our DFT code and VASP agreed within 0.05 eV on a centre and 1 point on a share nine times in ten, but another choice of orbitals often changes a share by 10 to 60% of itself, and typically moves a centre by 0.1 eV, or by 0.3 for an early metal's d and 0.7 for a metal's p."}, "notes": ["Our DFT code projects the states on free atoms' orbitals, made orthogonal by Löwdin's method, and our own script averages over energy, so counts and shares are approximate.", "A shell's centre is the mean energy of the middle 80% of its filled states, over all its element's atoms, and its marks are the means around their 10% and 90% points. Its count includes its share of the bonds, so a formally empty shell has one too.", "Energies are from the Fermi level, and states are counted down to −12 eV, or −17 for Ta 5d. A shell may have gaps between its marks, so its centre is a mean and needn't be a level. Weight in a distant band can pull a mark far out, and the centre too.", "Densities of states are of both spins, and are converged to about 5%, except beside narrow peaks and in dips. Those at the Fermi level are averaged over about 0.1 eV, so beside a steep edge they take in its tail.", "The rest of the states lies in shells that aren't named, such as most elements' outer s, or in no orbital, as between the atoms. Most metals' empty p shells aren't projected on, so their neighbours' counts and shares take in part of that weight.", "These states are calculated without spin–orbit coupling, which would split Pt 5d and Ta 5d."], "values": {"filled_shells": {"Ta 5d": {"electrons_per_atom": 4.0, "centre_eV": -1.94, "lower_mark_eV": -4.3, "upper_mark_eV": -0.5}, "Pt 5d": {"electrons_per_atom": 8.7, "centre_eV": -4.65, "lower_mark_eV": -5.5, "upper_mark_eV": -2.5}}, "states_at_the_fermi_level_per_eV_per_atom": 0.69, "mean_states_per_eV_per_atom_in_ranges_from_the_fermi_level": {"−1.5 to 0 eV": 1.21, "−0.3 to 0 eV": 0.89, "0 to 0.3 eV": 0.74, "0 to 1.5 eV": 0.77}, "shares_at_the_fermi_level_percent": {"Ta 5d": 86, "Pt 5d": 2, "the rest": 12}, "states_at_the_fermi_level_per_eV_per_atom_of_its_element": {"Ta 5d": 0.63, "Pt 5d": 0.23}}, "structure": {"cell": {"a": 10.135, "c": 5.299}, "sites": [["Ta", "4f", 0.398, 0.398, 0], ["Ta", "8i", 0.0661, 0.7418, 0], ["Ta", "8i", 0.1305, 0.4642, 0], ["Ta", "8j", 0.1838, 0.1838, 0.2528], ["Pt", "2a", 0, 0, 0]], "relaxed_in": "r²SCAN", "starting_structure": "a calculated one from the Alexandria database"}, "ground_state": {"method": "r²SCAN", "program": "our DFT code", "energy_above_hull_meV_per_atom": 11, "magnetic_order": "none"}, "notes_on_the_results": {"notes": ["Within 1.5 eV of the Fermi level the density of states, per eV and atom and averaged over about 0.1 eV, is highest (1.87) at −1.40 eV. It stays above half of that from −2.03 to −0.53 eV, which reaches beyond those 1.5 eV. Within 1.5 eV of the Fermi level it is lowest (0.63) at the upper end of that range."]}, "run_times": {"this_property": ["Our DFT code, r²SCAN single point with density of states (30 atoms, 112 k-points, 637-point k-mesh for the density of states): 2.1 min on 16 vCPUs (Intel Xeon)."]}}